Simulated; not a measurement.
{"formula": "CuAuSn", "space_group": "I4/mmm", "property": "Bader charges", "method": {"name": "r²SCAN, with Bader's analysis of the density", "program": "our DFT code", "known_error": "In our tests on over 100 crystals, our DFT code's and VASP's mean charges of an element differed by 0.01 e in the median, and by about 0.3 e at most, in perchlorates, where our DFT code's match a calculation with all the electrons."}, "notes": ["A Bader charge is not an oxidation state: in a salt it's usually smaller, and in an alloy it also counts how the atoms share the space.", "Our own script averages the atoms' charges, and gives any maximum of the density on a bond between two like atoms of a non-metal or metalloid to those atoms.", "Electrons between the atoms, as in an electride, count as an atom's unless the density has a maximum there.", "The values leave out spin–orbit coupling."], "values": {"mean_charges_e": {"Cu": 0.16, "Au": -0.79, "Sn": 0.64}, "mean_basin_volumes_Å3": {"Cu": 12.3, "Au": 22.1, "Sn": 19.7}}, "structure": {"cell": {"a": 4.101, "c": 12.884}, "sites": [["Cu", "4c", 0, 0.5, 0], ["Au", "4e", 0, 0, 0.1312], ["Sn", "4e", 0, 0, 0.3448]], "relaxed_in": "r²SCAN", "starting_structure": "a calculated one from the Materials Project"}, "ground_state": {"method": "r²SCAN", "program": "our DFT code", "energy_above_hull_meV_per_atom": 24, "magnetic_order": "none"}, "run_times": {"this_property": ["Our DFT code, r²SCAN single point with Bader charges (6 atoms, 800 k-points): 10 s on 4 vCPUs (AMD EPYC)."]}}